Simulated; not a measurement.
{"title": "On fluorinated monoclinic HfO₂(-111), with 18.3 F per nm², one Hf atom takes 3 Cl in exchange for the surface's halide", "sort": "ligand exchange", "process": "A model of a step in thermal atomic layer etching. Materials and reagents are varied systematically, so this pair needn't be a known or workable etch.", "surface": "fluorinated monoclinic HfO₂(-111), with 18.3 F per nm². The reacting atom is one of the top Hf atoms, chosen for its bonds to F. As prepared it has 5 F and 3 O as neighbours, of which 1 F is terminal. But the starting surface here is a rebuilt form that a search found, 1.19 eV below the prepared one in r²SCAN+rVV10, in which the Hf atom has already come out onto the surface, 6.3 Å from its site, and has 6 F as neighbours. An O and an F have also traded sites 8 Å from that atom, which gives 0.2 eV of that gain.", "notation": "Each energy is that of its equation's right side less the left, so it's negative where energy is released. What isn't in square brackets is a gas.", "series": [{"series": "On fluorides and fluorinated surfaces, a metal atom takes 3 Cl in exchange for the surface's halide", "what_changes": "the surface", "here": "fluorinated monoclinic HfO₂(-111), with 18.3 F per nm²"}, {"series": "On fluorinated monoclinic HfO₂(-111), with 18.3 F per nm², one Hf atom takes 3 of an anionic ligand in exchange for the surface's halide", "what_changes": "the ligand", "here": "Cl"}, {"series": "On fluorinated monoclinic HfO₂(-111), with 18.3 F per nm², one Hf atom takes one Cl after another", "what_changes": "their number", "here": 3}], "method": {"slab": "The slab was cut from the bulk crystal, with 3 trilayers, of which the lowest is held. Some of the top layer's O were each exchanged for two F, at places that were sought with the learned potential PET-MAD and ranked in r²SCAN+rVV10. That layer is an oxyfluoride, with about a quarter of the F below the surface. Its back has the same ending, which is held too. For this record DFT relaxed all but the 48 held atoms of the slab's 132 (Hf₃₆O₄₈F₄₈), in a periodic cell of 11.87 by 12.09 Å at 114° (1.31 nm²) that is 30 Å high.", "dft": "Plane-wave PAW DFT in our DFT code, with a cutoff of 570 eV (around which the plane waves fade out), the Γ point alone, Gaussian smearing of 0.02 eV and a dipole correction. Each gas is one molecule in a box, at the same cutoff. Structures were converged on r²SCAN+rVV10's own forces, to 0.03 eV/Å unless a doubt says otherwise, by our optimiser, in which a learned potential only chooses the next point. Each energy is then a single point with a search for lower electronic states, magnetic ones included. The values in HSE06-D3(BJ), rev-vdW-DF2, RPBE and ωB97M-V are such single points on r²SCAN+rVV10's structures, and not those methods' own minima or saddles. RPBE has no dispersion term, so can put a state that dispersion binds, as it does a large adsorbed molecule, far too high.", "search": "Each changed surface was searched with the potential PET-MAD-S 1.6, learned from r²SCAN without spin, with D3(BJ) added, in 480 to 816 relaxations from random starts, short hot dynamics, ligands placed anew and hops of anions. Only forms in which every ligand is whole and bonded to the reacting atom, and no other metal atom has moved by over 1.6 Å, were counted. Those counts include a deeper search, from new starts and with more moves of anions, for the starting surface, the surface with 2 Cl on its Hf atom and 2 F fewer, the surface with 3 Cl on its Hf atom and 3 F fewer and the surface without its Hf atom and 4 F. The prepared surface stays the start unless DFT puts another form over 0.1 eV lower. A further search began from a form of the state before that DFT had relaxed. More starts were then made from these states' forms and their relatives' (with other ligands, or more or fewer, on this slab or a like one), and most were first relaxed and ranked with a second learned potential. Such a start led DFT to the given form of [the starting surface], [the surface with 2 Cl on its Hf atom and 2 F fewer], [the surface with 3 Cl on its Hf atom and 3 F fewer] and [the surface without its Hf atom and 4 F]. This record's counts and times leave out that ranking, and the starts that weren't kept. Molecules' shapes and spins were searched with the learned potential OrbMol-v2. DFT relaxed the lowest one or few of each, and its own lowest is given. A lower form may exist."}, "known_errors": ["This sort missed our check against the temperatures at which chlorosilanes and TiCl₄ begin to etch fluoride powders, which tests only an order. Over 17 cases, the energy of an atom's whole removal from one flat face in r²SCAN+rVV10 put 28 of 38 like pairs (74%) in the measured order, where the mark was 75% and chance gives 50%. Those cases rest on seven slabs, and no other ligand or sort of surface was tested.", "A search with twice the effort and another seed led DFT to a form of one of the changed surfaces over 0.1 eV lower in 11 of 46 repeated cases (by up to 1.33 eV). Those repeats were made without any deeper search. On halides, slabs with 1.5 to 2.1 times the atoms changed 12 cases' energies by 0.076 eV on average (2.1% of their mean size), and by at most 0.22. VASP, on the same structures and where it found the same total moments, changed 26 cases' energies by 0.035 eV on average (1.3% of their mean size), and by at most 0.18. A finer k-mesh changed 24 cases' energies by 0.007 eV on average (0.2% of their mean size), and by at most 0.08.", "With two or more ligands on the atom, one search alone can miss a far lower form. ", "Molecules and crystals passed our check of the changes between like cases, against measured or tabulated enthalpies, which include the vibrations that these energies lack. r²SCAN+rVV10's mean errors, with their shares of the enthalpies' mean size, were 0.17 eV (5%) for 19 sublimations of halides, 0.10 eV (9%) for 13 gaseous dimers and adducts, 0.31 eV (33%) for 9 gas reactions that each exchange two to four F for Cl (half of it from InF₃ alone) and 0.33 eV (35%) for 4 reactions that form gaseous acetylacetonates. In the first two groups its values mostly lie above the enthalpies. On r²SCAN+rVV10's structures the four shares were 4, 8, 50 and 52% in HSE06-D3(BJ); 11, 10, 39 and 46% in rev-vdW-DF2; 43, 42, 41 and 53% in RPBE; 4, 5, 35 and 24% in ωB97M-V.", "Energies are electronic ones, extrapolated to no smearing, with no zero-point, thermal or entropy terms and no spin–orbit coupling. They hold for this slab and coverage, and the slab's size wasn't varied for this case.", "These are differences between minima. No barrier was calculated, nor any decomposition of the ligands, and each gas is the one written molecule, though some would condense or form larger ones."], "values": [{"quantity": "energy to take up the last ligand from its acid", "definition": "[the surface with 2 Cl on its Hf atom and 2 F fewer] + HCl → [the surface with 3 Cl on its Hf atom and 3 F fewer] + HF", "eV": {"r²SCAN+rVV10": 0.27, "HSE06-D3(BJ)": 0.15, "rev-vdW-DF2": 0.27, "RPBE": 0.36, "ωB97M-V": 0.25}, "agreement": "The 4 methods with dispersion agree on the sign, and span 0.12 eV, or 44% of r²SCAN+rVV10's value. RPBE, without dispersion, has the same sign as r²SCAN+rVV10."}, {"quantity": "energy for the atom to leave with its ligands", "definition": "[the surface with 3 Cl on its Hf atom and 3 F fewer] → [the surface without its Hf atom and 4 F] + HfFCl₃", "eV": {"r²SCAN+rVV10": 2.6, "HSE06-D3(BJ)": 2.53, "rev-vdW-DF2": 2.04, "RPBE": 0.69, "ωB97M-V": 2.74}, "agreement": "The 4 methods with dispersion agree on the sign, and span 0.70 eV, or 27% of r²SCAN+rVV10's value. RPBE, without dispersion, has the same sign as r²SCAN+rVV10."}, {"quantity": "energy for the atom to leave as its plain halide", "definition": "[the starting surface] → [the surface without its Hf atom and 4 F] + HfF₄", "eV": {"r²SCAN+rVV10": 2.78, "HSE06-D3(BJ)": 2.59, "rev-vdW-DF2": 2.19, "RPBE": 1.03, "ωB97M-V": 2.87}, "agreement": "The 4 methods with dispersion agree on the sign, and span 0.68 eV, or 24% of r²SCAN+rVV10's value. RPBE, without dispersion, has the same sign as r²SCAN+rVV10."}, {"quantity": "energy of the whole removal from this site", "definition": "[the starting surface] + 3 HCl → [the surface without its Hf atom and 4 F] + HfFCl₃ + 3 HF", "eV": {"r²SCAN+rVV10": 3.34, "HSE06-D3(BJ)": 2.96, "rev-vdW-DF2": 2.82, "RPBE": 1.69, "ωB97M-V": 3.42}, "agreement": "The 4 methods with dispersion agree on the sign, and span 0.60 eV, or 18% of r²SCAN+rVV10's value. RPBE, without dispersion, has the same sign as r²SCAN+rVV10."}, {"quantity": "energy to take up the last ligand from another reagent", "definition": "[the surface with 2 Cl on its Hf atom and 2 F fewer] + SiCl₄ → [the surface with 3 Cl on its Hf atom and 3 F fewer] + SiFCl₃", "eV": {"r²SCAN+rVV10": -0.27, "HSE06-D3(BJ)": -0.29, "rev-vdW-DF2": -0.21, "RPBE": -0.1, "ωB97M-V": -0.28}, "agreement": "The 4 methods with dispersion agree on the sign, and span 0.08 eV, or 30% of r²SCAN+rVV10's value. RPBE, without dispersion, has the same sign as r²SCAN+rVV10."}, {"quantity": "energy of the whole removal from this site by that reagent", "definition": "[the starting surface] + 3 SiCl₄ → [the surface without its Hf atom and 4 F] + HfFCl₃ + 3 SiFCl₃", "eV": {"r²SCAN+rVV10": 1.71, "HSE06-D3(BJ)": 1.66, "rev-vdW-DF2": 1.38, "RPBE": 0.3, "ωB97M-V": 1.86}, "agreement": "The 4 methods with dispersion agree on the sign, and span 0.48 eV, or 28% of r²SCAN+rVV10's value. RPBE, without dispersion, has the same sign as r²SCAN+rVV10."}], "states": {"about": "All of these are r²SCAN+rVV10's, unless a key names another method. An atom's number is its place in the cell, and a bonded neighbour is any atom within about 1.3 times the sum of the covalent radii. A slab's gap and edges are those of the whole thin slab at its k-points, surface states and underside included, so they aren't the material's own. Where a molecule has no bound empty level, its LUMO is a state of its box. The dipole is the whole cell's, and is positive where its positive end is on top. Numbers differ from state to state. Positions are those of the reacting atom, its ligands and their bonded neighbours, or of the atoms around a vacancy, with the vacuum along +z.", "each": [{"state": "the starting surface", "formula": "Hf₃₆O₄₈F₄₈", "other_starts_relaxed_by_dft_lie_higher_by_eV": [0.22, 0.35, 0.62, 0.67, 0.68, 0.76, 0.77, 0.9, 1.19], "bonded_neighbours_Å": {"Hf112": "F127 1.88, F131 1.89, F95 1.89, F125 2.19, F130 2.20, F128 2.22"}, "bonds_that_tie_it_to_the_surface_Å": {"Hf112": [2.19, 2.2, 2.22]}, "bader_charges_e": {"Hf112": 2.85}, "gap_eV": {"r²SCAN+rVV10": 5.09, "HSE06-D3(BJ)": 6.27}, "band_edges_from_the_vacuum_eV": {"r²SCAN+rVV10": {"highest_filled": -9.91, "lowest_empty": -4.83}, "HSE06-D3(BJ)": {"highest_filled": -10.78, "lowest_empty": -4.51}}, "dipole_e_Å": -0.24, "positions_Å": "F95 0.26 -3.77 18.75; Hf112 -0.50 -2.18 18.07; F125 -1.22 -0.74 16.59; F127 -1.98 -1.86 19.19; F128 0.85 -2.43 16.33; F130 -1.84 -3.41 16.84; F131 0.70 -0.86 18.68"}, {"state": "the surface with 2 Cl on its Hf atom and 2 F fewer", "formula": "Hf₃₆O₄₈Cl₂F₄₆", "other_starts_relaxed_by_dft_lie_higher_by_eV": [0.21, 0.35, 0.49, 0.54, 0.63, 1.06, 1.09, 1.62], "bonded_neighbours_Å": {"Hf111": "F129 1.88, F123 2.18, F128 2.18, F126 2.21, Cl132 2.32, Cl131 2.33"}, "bonds_that_tie_it_to_the_surface_Å": {"Hf111": [2.18, 2.18, 2.21]}, "ligands'_bonds_to_metal_atoms_Å": ["Cl: Cl131–Hf111 2.33", "Cl: Cl132–Hf111 2.32"], "rise_from_its_starting_place_Å": 0.01, "bader_charges_e": {"Hf111": 2.69, "Cl131": -0.62, "Cl132": -0.61, "sum over the ligands": -1.23}, "gap_eV": {"r²SCAN+rVV10": 3.77, "HSE06-D3(BJ)": 4.73}, "dipole_e_Å": -0.24}, {"state": "the surface with 3 Cl on its Hf atom and 3 F fewer", "formula": "Hf₃₆O₄₈Cl₃F₄₅", "other_starts_relaxed_by_dft_lie_higher_by_eV": [0.21, 0.47, 0.48, 0.59, 0.61, 0.97, 0.97, 1.06, 1.11], "bonded_neighbours_Å": {"Hf111": "F123 2.18, F128 2.19, F126 2.22, Cl131 2.32, Cl130 2.32, Cl132 2.32"}, "bonds_that_tie_it_to_the_surface_Å": {"Hf111": [2.18, 2.19, 2.22]}, "ligands'_bonds_to_metal_atoms_Å": ["Cl: Cl130–Hf111 2.32", "Cl: Cl131–Hf111 2.32", "Cl: Cl132–Hf111 2.32"], "rise_from_its_starting_place_Å": 0.02, "bader_charges_e": {"Hf111": 2.6, "Cl130": -0.6, "Cl131": -0.6, "Cl132": -0.61, "sum over the ligands": -1.81}, "gap_eV": {"r²SCAN+rVV10": 3.62, "HSE06-D3(BJ)": 4.56}, "band_edges_from_the_vacuum_eV": {"r²SCAN+rVV10": {"highest_filled": -8.44, "lowest_empty": -4.83}, "HSE06-D3(BJ)": {"highest_filled": -9.06, "lowest_empty": -4.5}}, "dipole_e_Å": -0.24, "positions_Å": "Hf111 -0.53 -2.14 18.09; F123 -1.22 -0.74 16.58; F126 0.81 -2.39 16.35; F128 -1.81 -3.38 16.82; Cl130 0.89 -0.52 18.93; Cl131 -2.42 -1.76 19.37; Cl132 0.38 -4.07 19.01"}, {"state": "HCl", "formula": "HCl", "bonded_neighbours_Å": {"H1": "Cl2 1.28"}, "bader_charges_e": {"H1": 0.29, "Cl2": -0.29}}, {"state": "HF", "formula": "HF", "bonded_neighbours_Å": {"H1": "F2 0.92"}, "bader_charges_e": {"H1": 0.72, "F2": -0.72}}, {"state": "the surface without its Hf atom and 4 F", "formula": "Hf₃₅O₄₈F₄₄", "other_starts_relaxed_by_dft_lie_higher_by_eV": [0.29, 0.32, 0.35, 0.35, 0.69, 0.93, 1.0, 1.0, 1.02, 1.18], "bonded_neighbours_Å": {"F124": "Hf105 1.89", "F126": "Hf111 1.89", "F121": "Hf103 1.89", "Hf105": "F124 1.89, F100 2.22, O93 2.11, O110 2.14, O88 2.18, O86 2.21, O80 2.23", "F123": "Hf106 1.90", "Hf112": "F127 1.87, F116 2.10, F99 2.22, F113 2.43, O85 2.05, O110 2.12, O88 2.14", "Hf106": "F123 1.90, F119 2.18, O89 2.10, O108 2.12, O85 2.14, O91 2.23, O79 2.27"}, "gap_eV": {"r²SCAN+rVV10": 5.04, "HSE06-D3(BJ)": 6.23}, "dipole_e_Å": -0.01, "positions_Å": "Hf105 -3.50 9.35 14.50; Hf106 2.61 13.06 14.53; Hf112 -0.61 10.79 15.18; F121 -6.46 10.78 16.63; F123 2.82 12.85 16.41; F124 -3.72 9.42 16.38; F126 -7.11 7.24 16.94"}, {"state": "HfFCl₃", "formula": "HfCl₃F", "bonded_neighbours_Å": {"Hf1": "F2 1.87, Cl5 2.31, Cl4 2.31, Cl3 2.31"}, "bader_charges_e": {"Hf1": 2.5, "F2": -0.67, "Cl3": -0.61, "Cl4": -0.61, "Cl5": -0.61}, "homo_lumo_gap_eV": {"r²SCAN+rVV10": 6.11, "HSE06-D3(BJ)": 7.06}, "positions_Å": "Hf1 7.57 7.34 7.49; F2 6.31 6.49 6.40; Cl3 7.07 9.59 7.59; Cl4 7.45 6.40 9.60; Cl5 9.67 7.01 6.59"}, {"state": "HfF₄", "formula": "HfF₄", "bonded_neighbours_Å": {"Hf1": "F5 1.89, F2 1.89, F4 1.89, F3 1.89"}, "bader_charges_e": {"Hf1": 2.78, "F5": -0.69}}, {"state": "SiCl₄", "formula": "SiCl₄", "bonded_neighbours_Å": {"Si1": "Cl3 2.02, Cl2 2.02, Cl5 2.02, Cl4 2.02"}, "bader_charges_e": {"Si1": 3.03, "Cl5": -0.76}}, {"state": "SiFCl₃", "formula": "SiCl₃F", "bonded_neighbours_Å": {"Si1": "F2 1.57, Cl3 2.01, Cl4 2.01, Cl5 2.01"}, "bader_charges_e": {"Si1": 3.14, "F2": -0.86, "Cl5": -0.76}}]}, "run_times": ["r²SCAN+rVV10 relaxation in our DFT code, with the learned potential PET-MAD choosing the steps, 54 runs (127 to 132 atoms): 49 to 270 s each on 16 vCPUs (AMD EPYC, AMD EPYC 9755, Intel Xeon, Intel Xeon 6975P-C).", "r²SCAN+rVV10 single point in our DFT code, with a search for lower electronic states, 54 runs (127 to 132 atoms): 107 to 761 s each on 16 vCPUs (AMD EPYC, AMD EPYC 9755, Intel Xeon).", "search for low forms with the learned potential PET-MAD and D3(BJ), 13 runs (127 to 132 atoms): 733 to 7,821 s each on 16 vCPUs (AMD EPYC, Intel Xeon).", "search for low forms with the learned potential PET-MAD and D3(BJ), 4 runs (132 atoms): 2,048 to 3,143 s each on 32 vCPUs (AMD EPYC, Intel Xeon).", "rev-vdW-DF2 single point in our DFT code, with a search for lower electronic states, 5 runs (127 to 132 atoms): 71 to 181 s each on 16 vCPUs (AMD EPYC, AMD EPYC 9755).", "RPBE single point in our DFT code, with a search for lower electronic states, 5 runs (127 to 132 atoms): 51 to 153 s each on 16 vCPUs (AMD EPYC, AMD EPYC 9755).", "HSE06-D3(BJ) single point in our DFT code, with a search for lower electronic states, 5 runs (127 to 132 atoms): 23 to 31 s each on one H100.", "ωB97M-V single point in our DFT code, with a search for lower electronic states, 5 runs (127 to 132 atoms): 56 to 67 s each on one H100.", "search for a molecule's low forms with the learned potential OrbMol-v2, 6 runs (2 to 5 atoms): 7 to 18 s each on 8 vCPUs (AMD EPYC, Intel Xeon).", "r²SCAN+rVV10 relaxation of a molecule in our DFT code, with the learned potential OrbMol-v2 choosing the steps, 6 runs (2 to 5 atoms): 12 to 21 s each on 16 vCPUs (AMD EPYC).", "r²SCAN+rVV10 single point of a molecule in our DFT code, with a search for lower electronic states, 6 runs (2 to 5 atoms): 31 to 57 s each on 8 vCPUs (AMD EPYC).", "rev-vdW-DF2 single point of a molecule in our DFT code, with a search for lower electronic states, 6 runs (2 to 5 atoms): 18 to 27 s each on 8 vCPUs (AMD EPYC).", "RPBE single point of a molecule in our DFT code, with a search for lower electronic states, 6 runs (2 to 5 atoms): 9 to 15 s each on 8 vCPUs (AMD EPYC).", "HSE06-D3(BJ) single point of a molecule in our DFT code, with a search for lower electronic states, 4 runs (2 to 5 atoms): 17 to 28 s each on 8 vCPUs (AMD EPYC).", "ωB97M-V single point of a molecule in our DFT code, with a search for lower electronic states, 4 runs (2 to 5 atoms): 60 to 99 s each on 8 vCPUs (AMD EPYC).", "HSE06-D3(BJ) single point of a molecule in our DFT code, with a search for lower electronic states, 2 runs (5 atoms): 11 to 12 s each on one H200.", "ωB97M-V single point of a molecule in our DFT code, with a search for lower electronic states (5 atoms): 15 s on one H200.", "ωB97M-V single point of a molecule in our DFT code, with a search for lower electronic states (5 atoms): 17 s on one H100."]}